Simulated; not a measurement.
{"formula": "Tb(HCO2)3", "space_group": "R3m", "property": "Raman spectrum", "method": {"name": "harmonic modes at Γ, from force constants, Born charges and Raman tensors by perturbation theory in r²SCAN, with Placzek's formula for a powder's areas at 532 nm and 300 K, off resonance", "program": "Our DFT code, with our own scripts for the modes, their symmetries and their areas", "known_error": "In our tests on 40 insulators, half of 110 measured Raman lines were met within 1.4%, and nine in ten within 7%; the line of largest area was the one that is measured strongest in 8 of 10 crystals (whose spectra we took from memory), and no efficiency was set against a measured one."}, "notes": ["Strongest means of largest area. Widths aren't calculated, and a narrow line may stand taller.", "Only a few kinds of bond are examined in naming a mode's motion, so it may also stretch others.", "Polar modes are given at their transverse frequencies, with only the Raman area that is scattered within about 15 cm⁻¹ of those. Their longitudinal and oblique waves scatter at other frequencies, and are left out of the lines, the total and the shares.", "Our tests of these vibrations against measurement had no crystal with a partly filled 4f shell in the core.", "Stability away from Γ wasn't calculated.", "The remaining notes are on the crystal's structure and ground state.", "Tb is calculated as trivalent, with its 4f electrons held in the core, so their moment and levels are left out. Its PAW file is pslibrary's, regenerated with an added f projector that was set by agreement with VASP.", "Tb's filled 4f level can really lie above the anions' bands, and narrow the gap greatly.", "The gap in r²SCAN is usually too narrow, unless a real 4f level lies inside it."], "caution": "Some of these results are doubtful; see the notes after them.", "structure": {"cell": {"a": 10.377, "c": 3.968}, "sites": [["Tb", "3a", 0, 0, 0], ["H", "9b", 0.1614, 0.8386, 0.4752], ["C", "9b", 0.1797, 0.8203, 0.212], ["O", "9b", 0.1317, 0.8683, 0.9836], ["O", "9b", 0.2493, 0.7507, 0.1608]], "relaxed_in": "r²SCAN", "starting_structure": "a calculated one from the Materials Project"}, "values": {"lines_allowed_by_symmetry": 20, "strongest_line_cm-1": 3063, "strongest_line_percent_of_area": 27, "strongest_line_efficiency_1e-9_per_cm_per_sr": 99, "total_efficiency_1e-9_per_cm_per_sr": 370, "lines": [{"frequency_cm-1": 146, "symmetry": "E", "area_percent_of_strongest": 3, "kinetic_energy_and_motion": "O 54%, C 25%, Tb 18%; shifts HCO₂ groups"}, {"frequency_cm-1": 158, "symmetry": "A1", "area_percent_of_strongest": 3, "kinetic_energy_and_motion": "Tb 45%, O 37%, C 16%; stretches Tb–O"}, {"frequency_cm-1": 178, "symmetry": "E", "area_percent_of_strongest": 71, "kinetic_energy_and_motion": "O 44%, C 30%, H 22%; turns HCO₂ groups"}, {"frequency_cm-1": 208, "symmetry": "E", "area_percent_of_strongest": 4, "kinetic_energy_and_motion": "O 72%, C 21%; shifts HCO₂ groups"}, {"frequency_cm-1": 232, "symmetry": "E", "area_percent_of_strongest": 14, "kinetic_energy_and_motion": "O 53%, C 19%, Tb 19%; stretches Tb–O"}, {"frequency_cm-1": 266, "symmetry": "E", "area_percent_of_strongest": 38, "kinetic_energy_and_motion": "O 84%; turns HCO₂ groups"}, {"frequency_cm-1": 275, "symmetry": "A1", "area_percent_of_strongest": 12, "kinetic_energy_and_motion": "O 85%; shifts HCO₂ groups"}, {"frequency_cm-1": 312, "symmetry": "A1", "area_percent_of_strongest": 1, "kinetic_energy_and_motion": "O 78%, C 15%; turns HCO₂ groups"}, {"frequency_cm-1": 324, "symmetry": "E", "area_percent_of_strongest": 9, "kinetic_energy_and_motion": "O 90%; turns HCO₂ groups"}, {"frequency_cm-1": 785, "symmetry": "E", "area_percent_of_strongest": 2, "kinetic_energy_and_motion": "O 75%, C 23%; bends HCO₂ groups"}, {"frequency_cm-1": 787, "symmetry": "A1", "area_percent_of_strongest": 2, "kinetic_energy_and_motion": "O 73%, C 25%; bends HCO₂ groups"}, {"frequency_cm-1": 1111, "symmetry": "E", "area_percent_of_strongest": 1, "kinetic_energy_and_motion": "H 61%, C 34%; bends HCO₂ groups"}, {"frequency_cm-1": 1381, "symmetry": "E", "area_percent_of_strongest": 21, "kinetic_energy_and_motion": "O 56%, C 40%; stretches C–O symmetrically"}, {"frequency_cm-1": 1387, "symmetry": "A1", "area_percent_of_strongest": 58, "kinetic_energy_and_motion": "O 58%, C 38%; stretches C–O symmetrically"}, {"frequency_cm-1": 1436, "symmetry": "A1", "area_percent_of_strongest": 8, "kinetic_energy_and_motion": "H 67%, O 22%; bends HCO₂ groups"}, {"frequency_cm-1": 1460, "symmetry": "E", "area_percent_of_strongest": 3, "kinetic_energy_and_motion": "H 81%, O 15%; bends HCO₂ groups"}, {"frequency_cm-1": 1598, "symmetry": "A1", "area_percent_of_strongest": 7, "kinetic_energy_and_motion": "C 58%, H 27%, O 15%; stretches C–O antisymmetrically"}, {"frequency_cm-1": 1600, "symmetry": "E", "area_percent_of_strongest": 3, "kinetic_energy_and_motion": "C 67%, O 20%; stretches C–O antisymmetrically"}, {"frequency_cm-1": 3063, "symmetry": "A1", "area_percent_of_strongest": 100, "kinetic_energy_and_motion": "H 92%; stretches C–H"}, {"frequency_cm-1": 3065, "symmetry": "E", "area_percent_of_strongest": 9, "kinetic_energy_and_motion": "H 92%; stretches C–H"}], "optical_modes_by_where_symmetry_allows_them": {"Raman and infrared": "8A1 + 12E", "neither Raman nor infrared": "4A2"}, "mean_electronic_permittivity": 2.97}, "ground_state": {"method": "r²SCAN", "program": "our DFT code", "energy_above_hull_meV_per_atom": 128, "magnetic_order_without_4f_moments": "none"}, "notes_on_the_results": {"notes": ["The line at 178 cm⁻¹ is 71% as strong as the strongest, so the calculation's error could make them change places.", "In the vibration at 3063 cm⁻¹, with the largest move of an atom taken as 0.1 Å, the first-order changes of length include +0.11 Å for C–H (1.10 Å long).", "For the three strongest lines, the sites with at least 15% of the kinetic energy are: H (92%) in the A1 line at 3063 cm⁻¹; O1 (39%), C (30%) and H (22%) in the E line at 178 cm⁻¹; C (38%), O2 (33%) and O1 (25%) in the A1 line at 1387 cm⁻¹. An element's sites are numbered in the structure's order."]}, "run_times": {"this_property": ["Our DFT code, r²SCAN DFPT Γ-point phonons, permittivity and Born charges with their ground state (13 atoms, 112 k-points): 75 s on 16 vCPUs (AMD EPYC).", "Our DFT code, r²SCAN DFPT Raman tensors and χ⁽²⁾ with their ground state (13 atoms, 4×4×4 k-mesh, 4×4×4 k-mesh for the field's response in a reduced basis): 2.0 min on 16 vCPUs (AMD EPYC).", "Together these used 53 vCPU-minutes."]}}